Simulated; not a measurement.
{"series": "A molecule breaks one of a surface atom's bonds (the etchant: COF₂; the proton's relay: none; the atom's end groups: F₂; the atom's bonds to the solid: 2; the kind of bond: one to the solid)", "what_changes": "the surface and its site", "about": "These values are gathered from the members' own records, and the series may have further members that aren't given here. A pair of members is compared in the methods that have both. The methods disagree on it if two put it in opposite orders, each by more than any stated margin, and it's otherwise too close to tell if one is within that margin. Signs are counted likewise. A percentage is null where the mean size is within the margin. Agreement between methods doesn't show that they're right.", "quantities": [{"quantity": "the barrier from the lowest earlier minimum on the surface to the saddle, in eV", "methods_and_checks": ["Plane-wave PAW DFT on slabs in VASP 6.6.1, with no zero-point terms. A learned potential proposed the structures, r²SCAN+rVV10 converged them, and any other method is a single point on those. Where 17 saddles from the same search were set against experiments, mostly for small molecules on silicon and metals, r²SCAN+rVV10's energy from the gas was off by 0.38 eV on average (70% of their mean size), and too low in 16. Against seven measured activation energies of eliminations from silanes, halodisilanes and germanes in the gas, r²SCAN+rVV10 with zero-point terms was off by 0.18 eV on average (8%), and missed our mark on the changes between like reactions (0.28 eV off, or about 100% of their mean size). On those molecules ωB97M-V (7%) and CCSD(T) (5%) met our marks. The highest step of one atom's removal didn't predict the measured activation energies of eight whole etches of Si and SiO₂, and missed our mark. Three of those, all by halogens or their atoms, had a stage for which no path to a stable product was found, and the other five were off by 0.8 eV on average (about 80%). These checks, and any counts of repeated searches, are from calculations in our DFT code, another code. The quickest 26 of 28 steps that were searched afresh in both codes had the same sort of outcome, though in one a search found only a part of the path. Their r²SCAN+rVV10 barriers and other energies differed by a mean 0.018 eV (under 2%), and by at most 0.05 eV but for two reaction energies (0.13 and 0.28 eV), whose searches probably found different products. The other 2 weren't compared. RPBE has no dispersion term, so can put a state that dispersion binds, as it does a large adsorbed molecule, far too high. The methods' agreement is therefore also counted without it. A value “on a cluster” is a hybrid's on the slab, corrected to the named method on a cluster that is cut from it, and so isn't independent of that hybrid's."], "members": [{"member": "amorphous SiO₂ with 4.1 F per nm²; site 2; (*O)₂SiF₂; bond to *O (a back bond)", "note": "Its own record lists a doubt.", "r²SCAN+rVV10": 1.69, "CCSD(T) on a cluster": 2.04, "HSE06-D3(BJ)": 1.98, "rev-vdW-DF2": 1.66, "RPBE": 2.03, "ωB97M-V on a cluster": 1.92}, {"member": "α-quartz SiO₂(0001) with 9.7 F per nm²; site 1; (*O)₂SiF₂; bond to *O (a back bond)", "note": "Its own record lists a doubt.", "r²SCAN+rVV10": 2.14, "CCSD(T) on a cluster": 2.54, "HSE06-D3(BJ)": 2.38, "rev-vdW-DF2": 2.24, "RPBE": 2.94, "ωB97M-V on a cluster": 2.36}, {"member": "α-quartz SiO₂(0001) with 9.7 geminal silanols per nm²; site 1; (*O)₂SiF₂; bond to *O (a back bond)", "r²SCAN+rVV10": 2.53, "CCSD(T) on a cluster": 2.92, "HSE06-D3(BJ)": 2.78, "rev-vdW-DF2": 2.63, "RPBE": 3.45, "ωB97M-V on a cluster": 2.75}], "agreement": {"margin": 0.03, "all methods but CCSD(T) on a cluster and RPBE and ωB97M-V on a cluster": {"on_each_member's_sign": {"agree": 3, "disagree": 0}, "on_each_pair's_order": {"agree": 3, "disagree": 0}}, "all methods": {"on_each_member's_sign": {"agree": 3, "disagree": 0}, "on_each_pair's_order": {"agree": 3, "disagree": 0}}, "HSE06-D3(BJ) against r²SCAN+rVV10": {"on_each_member's_sign": {"agree": 3, "disagree": 0}, "on_each_pair's_order": {"agree": 3, "disagree": 0}, "mean_difference": 0.26, "mean_absolute_difference_as_percent_of_the_mean_size": 12.3, "mean_absolute_difference_in_changes_between_members_as_percent_of_their_mean_size": 6.0}, "rev-vdW-DF2 against r²SCAN+rVV10": {"on_each_member's_sign": {"agree": 3, "disagree": 0}, "on_each_pair's_order": {"agree": 3, "disagree": 0}, "mean_difference": 0.0567, "mean_absolute_difference_as_percent_of_the_mean_size": 3.6, "mean_absolute_difference_in_changes_between_members_as_percent_of_their_mean_size": 15.5}, "CCSD(T) on a cluster against r²SCAN+rVV10": {"on_each_member's_sign": {"agree": 3, "disagree": 0}, "on_each_pair's_order": {"agree": 3, "disagree": 0}, "mean_difference": 0.38, "mean_absolute_difference_as_percent_of_the_mean_size": 17.9, "mean_absolute_difference_in_changes_between_members_as_percent_of_their_mean_size": 6.0}, "RPBE against r²SCAN+rVV10": {"on_each_member's_sign": {"agree": 3, "disagree": 0}, "on_each_pair's_order": {"agree": 3, "disagree": 0}, "mean_difference": 0.687, "mean_absolute_difference_as_percent_of_the_mean_size": 32.4, "mean_absolute_difference_in_changes_between_members_as_percent_of_their_mean_size": 69.0}, "ωB97M-V on a cluster against r²SCAN+rVV10": {"on_each_member's_sign": {"agree": 3, "disagree": 0}, "on_each_pair's_order": {"agree": 3, "disagree": 0}, "mean_difference": 0.223, "mean_absolute_difference_as_percent_of_the_mean_size": 10.5, "mean_absolute_difference_in_changes_between_members_as_percent_of_their_mean_size": 1.2}}}, {"quantity": "the largest rise on the whole way from the reactants to the products, any desorption included, in eV", "methods_and_checks": ["Plane-wave PAW DFT on slabs in VASP 6.6.1, with no zero-point terms. A learned potential proposed the structures, r²SCAN+rVV10 converged them, and any other method is a single point on those. Where 17 saddles from the same search were set against experiments, mostly for small molecules on silicon and metals, r²SCAN+rVV10's energy from the gas was off by 0.38 eV on average (70% of their mean size), and too low in 16. Against seven measured activation energies of eliminations from silanes, halodisilanes and germanes in the gas, r²SCAN+rVV10 with zero-point terms was off by 0.18 eV on average (8%), and missed our mark on the changes between like reactions (0.28 eV off, or about 100% of their mean size). On those molecules ωB97M-V (7%) and CCSD(T) (5%) met our marks. The highest step of one atom's removal didn't predict the measured activation energies of eight whole etches of Si and SiO₂, and missed our mark. Three of those, all by halogens or their atoms, had a stage for which no path to a stable product was found, and the other five were off by 0.8 eV on average (about 80%). These checks, and any counts of repeated searches, are from calculations in our DFT code, another code. The quickest 26 of 28 steps that were searched afresh in both codes had the same sort of outcome, though in one a search found only a part of the path. Their r²SCAN+rVV10 barriers and other energies differed by a mean 0.018 eV (under 2%), and by at most 0.05 eV but for two reaction energies (0.13 and 0.28 eV), whose searches probably found different products. The other 2 weren't compared. RPBE has no dispersion term, so can put a state that dispersion binds, as it does a large adsorbed molecule, far too high. The methods' agreement is therefore also counted without it. A value “on a cluster” is a hybrid's on the slab, corrected to the named method on a cluster that is cut from it, and so isn't independent of that hybrid's."], "members": [{"member": "amorphous SiO₂ with 4.1 F per nm²; site 2; (*O)₂SiF₂; bond to *O (a back bond)", "note": "Its own record lists a doubt.", "r²SCAN+rVV10": 1.69, "CCSD(T) on a cluster": 2.04, "HSE06-D3(BJ)": 1.98, "rev-vdW-DF2": 1.66, "RPBE": 2.32, "ωB97M-V on a cluster": 1.92}, {"member": "α-quartz SiO₂(0001) with 9.7 F per nm²; site 1; (*O)₂SiF₂; bond to *O (a back bond)", "note": "Its own record lists a doubt.", "r²SCAN+rVV10": 2.14, "CCSD(T) on a cluster": 2.54, "HSE06-D3(BJ)": 2.38, "rev-vdW-DF2": 2.24, "RPBE": 3.05, "ωB97M-V on a cluster": 2.36}, {"member": "α-quartz SiO₂(0001) with 9.7 geminal silanols per nm²; site 1; (*O)₂SiF₂; bond to *O (a back bond)", "r²SCAN+rVV10": 2.53, "CCSD(T) on a cluster": 2.92, "HSE06-D3(BJ)": 2.78, "rev-vdW-DF2": 2.63, "RPBE": 3.49, "ωB97M-V on a cluster": 2.75}], "agreement": {"margin": 0.03, "all methods but CCSD(T) on a cluster and RPBE and ωB97M-V on a cluster": {"on_each_member's_sign": {"agree": 3, "disagree": 0}, "on_each_pair's_order": {"agree": 3, "disagree": 0}}, "all methods": {"on_each_member's_sign": {"agree": 3, "disagree": 0}, "on_each_pair's_order": {"agree": 3, "disagree": 0}}, "HSE06-D3(BJ) against r²SCAN+rVV10": {"on_each_member's_sign": {"agree": 3, "disagree": 0}, "on_each_pair's_order": {"agree": 3, "disagree": 0}, "mean_difference": 0.26, "mean_absolute_difference_as_percent_of_the_mean_size": 12.3, "mean_absolute_difference_in_changes_between_members_as_percent_of_their_mean_size": 6.0}, "rev-vdW-DF2 against r²SCAN+rVV10": {"on_each_member's_sign": {"agree": 3, "disagree": 0}, "on_each_pair's_order": {"agree": 3, "disagree": 0}, "mean_difference": 0.0567, "mean_absolute_difference_as_percent_of_the_mean_size": 3.6, "mean_absolute_difference_in_changes_between_members_as_percent_of_their_mean_size": 15.5}, "CCSD(T) on a cluster against r²SCAN+rVV10": {"on_each_member's_sign": {"agree": 3, "disagree": 0}, "on_each_pair's_order": {"agree": 3, "disagree": 0}, "mean_difference": 0.38, "mean_absolute_difference_as_percent_of_the_mean_size": 17.9, "mean_absolute_difference_in_changes_between_members_as_percent_of_their_mean_size": 6.0}, "RPBE against r²SCAN+rVV10": {"on_each_member's_sign": {"agree": 3, "disagree": 0}, "on_each_pair's_order": {"agree": 3, "disagree": 0}, "mean_difference": 0.833, "mean_absolute_difference_as_percent_of_the_mean_size": 39.3, "mean_absolute_difference_in_changes_between_members_as_percent_of_their_mean_size": 39.3}, "ωB97M-V on a cluster against r²SCAN+rVV10": {"on_each_member's_sign": {"agree": 3, "disagree": 0}, "on_each_pair's_order": {"agree": 3, "disagree": 0}, "mean_difference": 0.223, "mean_absolute_difference_as_percent_of_the_mean_size": 10.5, "mean_absolute_difference_in_changes_between_members_as_percent_of_their_mean_size": 1.2}}}, {"quantity": "the saddle's energy from the gas, in eV", "methods_and_checks": ["Plane-wave PAW DFT on slabs in VASP 6.6.1, with no zero-point terms. A learned potential proposed the structures, r²SCAN+rVV10 converged them, and any other method is a single point on those. Where 17 saddles from the same search were set against experiments, mostly for small molecules on silicon and metals, r²SCAN+rVV10's energy from the gas was off by 0.38 eV on average (70% of their mean size), and too low in 16. Against seven measured activation energies of eliminations from silanes, halodisilanes and germanes in the gas, r²SCAN+rVV10 with zero-point terms was off by 0.18 eV on average (8%), and missed our mark on the changes between like reactions (0.28 eV off, or about 100% of their mean size). On those molecules ωB97M-V (7%) and CCSD(T) (5%) met our marks. The highest step of one atom's removal didn't predict the measured activation energies of eight whole etches of Si and SiO₂, and missed our mark. Three of those, all by halogens or their atoms, had a stage for which no path to a stable product was found, and the other five were off by 0.8 eV on average (about 80%). These checks, and any counts of repeated searches, are from calculations in our DFT code, another code. The quickest 26 of 28 steps that were searched afresh in both codes had the same sort of outcome, though in one a search found only a part of the path. Their r²SCAN+rVV10 barriers and other energies differed by a mean 0.018 eV (under 2%), and by at most 0.05 eV but for two reaction energies (0.13 and 0.28 eV), whose searches probably found different products. The other 2 weren't compared. RPBE has no dispersion term, so can put a state that dispersion binds, as it does a large adsorbed molecule, far too high. The methods' agreement is therefore also counted without it. A value “on a cluster” is a hybrid's on the slab, corrected to the named method on a cluster that is cut from it, and so isn't independent of that hybrid's."], "members": [{"member": "amorphous SiO₂ with 4.1 F per nm²; site 2; (*O)₂SiF₂; bond to *O (a back bond)", "note": "Its own record lists a doubt.", "r²SCAN+rVV10": 1.32, "CCSD(T) on a cluster": 1.74, "HSE06-D3(BJ)": 1.68, "rev-vdW-DF2": 1.36, "RPBE": 2.32, "ωB97M-V on a cluster": 1.62}, {"member": "α-quartz SiO₂(0001) with 9.7 F per nm²; site 1; (*O)₂SiF₂; bond to *O (a back bond)", "note": "Its own record lists a doubt.", "r²SCAN+rVV10": 1.85, "CCSD(T) on a cluster": 2.32, "HSE06-D3(BJ)": 2.17, "rev-vdW-DF2": 2.04, "RPBE": 3.05, "ωB97M-V on a cluster": 2.14}, {"member": "α-quartz SiO₂(0001) with 9.7 geminal silanols per nm²; site 1; (*O)₂SiF₂; bond to *O (a back bond)", "r²SCAN+rVV10": 2.08, "CCSD(T) on a cluster": 2.56, "HSE06-D3(BJ)": 2.41, "rev-vdW-DF2": 2.28, "RPBE": 3.49, "ωB97M-V on a cluster": 2.39}], "agreement": {"margin": 0.03, "all methods but CCSD(T) on a cluster and RPBE and ωB97M-V on a cluster": {"on_each_member's_sign": {"agree": 3, "disagree": 0}, "on_each_pair's_order": {"agree": 3, "disagree": 0}}, "all methods": {"on_each_member's_sign": {"agree": 3, "disagree": 0}, "on_each_pair's_order": {"agree": 3, "disagree": 0}}, "HSE06-D3(BJ) against r²SCAN+rVV10": {"on_each_member's_sign": {"agree": 3, "disagree": 0}, "on_each_pair's_order": {"agree": 3, "disagree": 0}, "mean_difference": 0.337, "mean_absolute_difference_as_percent_of_the_mean_size": 19.2, "mean_absolute_difference_in_changes_between_members_as_percent_of_their_mean_size": 5.3}, "rev-vdW-DF2 against r²SCAN+rVV10": {"on_each_member's_sign": {"agree": 3, "disagree": 0}, "on_each_pair's_order": {"agree": 3, "disagree": 0}, "mean_difference": 0.143, "mean_absolute_difference_as_percent_of_the_mean_size": 8.2, "mean_absolute_difference_in_changes_between_members_as_percent_of_their_mean_size": 21.1}, "CCSD(T) on a cluster against r²SCAN+rVV10": {"on_each_member's_sign": {"agree": 3, "disagree": 0}, "on_each_pair's_order": {"agree": 3, "disagree": 0}, "mean_difference": 0.457, "mean_absolute_difference_as_percent_of_the_mean_size": 26.1, "mean_absolute_difference_in_changes_between_members_as_percent_of_their_mean_size": 7.9}, "RPBE against r²SCAN+rVV10": {"on_each_member's_sign": {"agree": 3, "disagree": 0}, "on_each_pair's_order": {"agree": 3, "disagree": 0}, "mean_difference": 1.2, "mean_absolute_difference_as_percent_of_the_mean_size": 68.8, "mean_absolute_difference_in_changes_between_members_as_percent_of_their_mean_size": 53.9}, "ωB97M-V on a cluster against r²SCAN+rVV10": {"on_each_member's_sign": {"agree": 3, "disagree": 0}, "on_each_pair's_order": {"agree": 3, "disagree": 0}, "mean_difference": 0.3, "mean_absolute_difference_as_percent_of_the_mean_size": 17.1, "mean_absolute_difference_in_changes_between_members_as_percent_of_their_mean_size": 2.6}}}, {"quantity": "the adsorption energy, in eV", "methods_and_checks": ["Plane-wave PAW DFT on slabs in VASP 6.6.1, with no zero-point terms. A learned potential proposed the structures, r²SCAN+rVV10 converged them, and any other method is a single point on those. Where 17 saddles from the same search were set against experiments, mostly for small molecules on silicon and metals, r²SCAN+rVV10's energy from the gas was off by 0.38 eV on average (70% of their mean size), and too low in 16. Against seven measured activation energies of eliminations from silanes, halodisilanes and germanes in the gas, r²SCAN+rVV10 with zero-point terms was off by 0.18 eV on average (8%), and missed our mark on the changes between like reactions (0.28 eV off, or about 100% of their mean size). On those molecules ωB97M-V (7%) and CCSD(T) (5%) met our marks. The highest step of one atom's removal didn't predict the measured activation energies of eight whole etches of Si and SiO₂, and missed our mark. Three of those, all by halogens or their atoms, had a stage for which no path to a stable product was found, and the other five were off by 0.8 eV on average (about 80%). These checks, and any counts of repeated searches, are from calculations in our DFT code, another code. The quickest 26 of 28 steps that were searched afresh in both codes had the same sort of outcome, though in one a search found only a part of the path. Their r²SCAN+rVV10 barriers and other energies differed by a mean 0.018 eV (under 2%), and by at most 0.05 eV but for two reaction energies (0.13 and 0.28 eV), whose searches probably found different products. The other 2 weren't compared. RPBE has no dispersion term, so can put a state that dispersion binds, as it does a large adsorbed molecule, far too high. The methods' agreement is therefore also counted without it. A value “on a cluster” is a hybrid's on the slab, corrected to the named method on a cluster that is cut from it, and so isn't independent of that hybrid's."], "members": [{"member": "amorphous SiO₂ with 4.1 F per nm²; site 2; (*O)₂SiF₂; bond to *O (a back bond)", "note": "Its own record lists a doubt.", "r²SCAN+rVV10": -0.37, "CCSD(T) on a cluster": -0.3, "HSE06-D3(BJ)": -0.31, "rev-vdW-DF2": -0.3, "RPBE": 0.29, "ωB97M-V on a cluster": -0.3}, {"member": "α-quartz SiO₂(0001) with 9.7 F per nm²; site 1; (*O)₂SiF₂; bond to *O (a back bond)", "note": "Its own record lists a doubt.", "r²SCAN+rVV10": -0.3, "CCSD(T) on a cluster": -0.22, "HSE06-D3(BJ)": -0.21, "rev-vdW-DF2": -0.21, "RPBE": 0.11, "ωB97M-V on a cluster": -0.22}, {"member": "α-quartz SiO₂(0001) with 9.7 geminal silanols per nm²; site 1; (*O)₂SiF₂; bond to *O (a back bond)", "r²SCAN+rVV10": -0.45, "CCSD(T) on a cluster": -0.37, "HSE06-D3(BJ)": -0.37, "rev-vdW-DF2": -0.35, "RPBE": 0.03, "ωB97M-V on a cluster": -0.36}], "agreement": {"margin": 0.03, "all methods but CCSD(T) on a cluster and RPBE and ωB97M-V on a cluster": {"on_each_member's_sign": {"agree": 3, "disagree": 0}, "on_each_pair's_order": {"agree": 3, "disagree": 0}}, "all methods": {"on_each_member's_sign": {"agree": 0, "disagree": 2, "too_close_to_tell": 1}, "on_each_pair's_order": {"agree": 2, "disagree": 1}}, "HSE06-D3(BJ) against r²SCAN+rVV10": {"on_each_member's_sign": {"agree": 3, "disagree": 0}, "on_each_pair's_order": {"agree": 3, "disagree": 0}, "mean_difference": 0.0767, "mean_absolute_difference_as_percent_of_the_mean_size": 20.5, "mean_absolute_difference_in_changes_between_members_as_percent_of_their_mean_size": 20.0}, "rev-vdW-DF2 against r²SCAN+rVV10": {"on_each_member's_sign": {"agree": 3, "disagree": 0}, "on_each_pair's_order": {"agree": 3, "disagree": 0}, "mean_difference": 0.0867, "mean_absolute_difference_as_percent_of_the_mean_size": 23.2, "mean_absolute_difference_in_changes_between_members_as_percent_of_their_mean_size": 20.0}, "CCSD(T) on a cluster against r²SCAN+rVV10": {"on_each_member's_sign": {"agree": 3, "disagree": 0}, "on_each_pair's_order": {"agree": 3, "disagree": 0}, "mean_difference": 0.0767, "mean_absolute_difference_as_percent_of_the_mean_size": 20.5, "mean_absolute_difference_in_changes_between_members_as_percent_of_their_mean_size": 6.7}, "RPBE against r²SCAN+rVV10": {"on_each_member's_sign": {"agree": 0, "disagree": 2, "too_close_to_tell": 1}, "on_each_pair's_order": {"agree": 2, "disagree": 1}, "mean_difference": 0.517, "mean_absolute_difference_as_percent_of_the_mean_size": 138.4, "mean_absolute_difference_in_changes_between_members_as_percent_of_their_mean_size": 166.7}, "ωB97M-V on a cluster against r²SCAN+rVV10": {"on_each_member's_sign": {"agree": 3, "disagree": 0}, "on_each_pair's_order": {"agree": 3, "disagree": 0}, "mean_difference": 0.08, "mean_absolute_difference_as_percent_of_the_mean_size": 21.4, "mean_absolute_difference_in_changes_between_members_as_percent_of_their_mean_size": 13.3}}}, {"quantity": "the reaction energy, in eV", "methods_and_checks": ["Plane-wave PAW DFT on slabs in VASP 6.6.1, with no zero-point terms. A learned potential proposed the structures, r²SCAN+rVV10 converged them, and any other method is a single point on those. Where 17 saddles from the same search were set against experiments, mostly for small molecules on silicon and metals, r²SCAN+rVV10's energy from the gas was off by 0.38 eV on average (70% of their mean size), and too low in 16. Against seven measured activation energies of eliminations from silanes, halodisilanes and germanes in the gas, r²SCAN+rVV10 with zero-point terms was off by 0.18 eV on average (8%), and missed our mark on the changes between like reactions (0.28 eV off, or about 100% of their mean size). On those molecules ωB97M-V (7%) and CCSD(T) (5%) met our marks. The highest step of one atom's removal didn't predict the measured activation energies of eight whole etches of Si and SiO₂, and missed our mark. Three of those, all by halogens or their atoms, had a stage for which no path to a stable product was found, and the other five were off by 0.8 eV on average (about 80%). These checks, and any counts of repeated searches, are from calculations in our DFT code, another code. The quickest 26 of 28 steps that were searched afresh in both codes had the same sort of outcome, though in one a search found only a part of the path. Their r²SCAN+rVV10 barriers and other energies differed by a mean 0.018 eV (under 2%), and by at most 0.05 eV but for two reaction energies (0.13 and 0.28 eV), whose searches probably found different products. The other 2 weren't compared. RPBE has no dispersion term, so can put a state that dispersion binds, as it does a large adsorbed molecule, far too high. The methods' agreement is therefore also counted without it. A value “on a cluster” is a hybrid's on the slab, corrected to the named method on a cluster that is cut from it, and so isn't independent of that hybrid's."], "members": [{"member": "amorphous SiO₂ with 4.1 F per nm²; site 2; (*O)₂SiF₂; bond to *O (a back bond)", "note": "Its own record lists a doubt. It's to the lowest product found, which is at another bond or site than the path. The path's own is -0.22 eV in r²SCAN+rVV10.", "r²SCAN+rVV10": -0.46, "HSE06-D3(BJ)": -0.37, "rev-vdW-DF2": -0.4, "RPBE": 0.04}, {"member": "α-quartz SiO₂(0001) with 9.7 F per nm²; site 1; (*O)₂SiF₂; bond to *O (a back bond)", "note": "Its own record lists a doubt. It's to the lowest product found, which is at another bond or site than the path. The path's own is +0.45 eV in r²SCAN+rVV10.", "r²SCAN+rVV10": 0.29, "HSE06-D3(BJ)": 0.61, "rev-vdW-DF2": 0.53, "RPBE": 1.45}, {"member": "α-quartz SiO₂(0001) with 9.7 geminal silanols per nm²; site 1; (*O)₂SiF₂; bond to *O (a back bond)", "note": "It's to the lowest product found, which is at another bond or site than the path. The path's own is +0.52 eV in r²SCAN+rVV10. The lowest product also has Si85–O136 formed, which its energy includes.", "r²SCAN+rVV10": 0.17, "HSE06-D3(BJ)": 0.52, "rev-vdW-DF2": 0.41, "RPBE": 1.46}], "agreement": {"margin": 0.03, "all methods but RPBE": {"on_each_member's_sign": {"agree": 3, "disagree": 0}, "on_each_pair's_order": {"agree": 3, "disagree": 0}}, "all methods": {"on_each_member's_sign": {"agree": 2, "disagree": 1}, "on_each_pair's_order": {"agree": 2, "disagree": 0, "too_close_to_tell": 1}}, "HSE06-D3(BJ) against r²SCAN+rVV10": {"on_each_member's_sign": {"agree": 3, "disagree": 0}, "on_each_pair's_order": {"agree": 3, "disagree": 0}, "mean_difference": 0.253, "mean_absolute_difference_as_percent_of_the_mean_size": 82.6, "mean_absolute_difference_in_changes_between_members_as_percent_of_their_mean_size": 34.7}, "rev-vdW-DF2 against r²SCAN+rVV10": {"on_each_member's_sign": {"agree": 3, "disagree": 0}, "on_each_pair's_order": {"agree": 3, "disagree": 0}, "mean_difference": 0.18, "mean_absolute_difference_as_percent_of_the_mean_size": 58.7, "mean_absolute_difference_in_changes_between_members_as_percent_of_their_mean_size": 24.0}, "RPBE against r²SCAN+rVV10": {"on_each_member's_sign": {"agree": 2, "disagree": 1}, "on_each_pair's_order": {"agree": 2, "disagree": 0, "too_close_to_tell": 1}, "mean_difference": 0.983, "mean_absolute_difference_as_percent_of_the_mean_size": 320.7, "mean_absolute_difference_in_changes_between_members_as_percent_of_their_mean_size": 105.3}}}]}